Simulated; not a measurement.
{"subject": "A step of wet etching: the Si–N bond of SiF₂–NH in the ring SiF₂NH(SiH₂NH)₂, attacked in water by HF, with 3 further water molecules", "context": "The cluster is a free molecule that stands for one site of silicon nitride, with no lattice to hold it. The etchant is met in dilute HF. Clusters and etchants are crossed systematically, so this needn't be a workable etch, and one step's rate isn't a film's etch rate.", "cluster_smiles": "F[Si:1]1(F)N[SiH2]N[SiH2][NH:2]1", "etchant_smiles": "[FH:3]", "numbered_atoms": "1 is the centre, 2 leaves it, and 3 or an atom like it attacks. Protons on N, O, S and halogens are free to move, so the names are of the starting forms.", "total_charge": 0, "method": {"search": "A learned potential (OrbMol-v2), with a correction for the solvent that we fitted to DFT, searched at random for the complexes, intermediates and saddles, with protons passing directly or by way of the other molecules. It kept only paths on which the named etchant breaks the named bond, though a water may bind the centre too, and which leave the cluster's other bonds whole. So an attack by another of the molecules, on another bond or on a capping group may be faster. Most of that search ran on a quicker network that we taught to copy the potential, which then refined the lowest. All structures are closed shells, so no path by way of radicals, or of the solid's own electrons and holes, was searched.", "structures_and_vibrations": "B3LYP-D4 in PySCF, in a C-PCM continuum of water with SMD's radii (but at least 2 Å for metals), then converged the lowest candidates, followed each saddle downhill to both its ends by relaxations in short steps, and gave the vibrations, by differences of its forces. Its basis is def2-SVP on H to F, and def2-TZVP on heavier atoms without the main groups' f functions, with diffuse functions on N, chalcogens and halogens. Every structure, vibration and energy here is from DFT or beyond. ", "energies": "Final energies are single points by PySCF, in the def2-TZVPD basis with density fitting, in SMD's continuum of water at 25 °C, with SMD18's radii for Br and I and at least 2 Å for each metal. Elements past Kr have def2's scalar-relativistic core potentials, and there is no other relativity, no spin–orbit coupling and no counterpoise correction. The second continuum is C-PCM, with 1.2 times the van der Waals radii (1.32 Å for H, and at least 2.4 Å for metals) and no surface tensions. The values in a vacuum are on the same structures. There most ions with two or more negative charges don't bind their last electrons, which only the basis holds in. CCSD(T) is a composite estimate of its basis limit in a vacuum, with ωB97M-V's solvation energy added: Hartree–Fock in quadruple zeta, MP2's correlation extrapolated from triple and quadruple zeta (both by PySCF), and Psi4's DLPNO-CCSD(T) less its local MP2 in triple zeta, with its normal cut-offs, but for a tight one on pairs and looser ones on triples. The bases are jun-cc-pV(n+d)Z for H, B to F and Al to Cl, cc-pwCVnZ for the d block, and aug-cc-pwCVnZ less its highest diffuse shell for the heavier p block, with core potentials from Cu on. The d block's outer cores and the heavier p block's d shells are correlated, and other cores are frozen. On 14 small reactions of ours, the local approximation was 0.014 eV (0.6% of their mean size) from canonical CCSD(T) on average, and at most 0.04 eV (3%), and bound every complex a little too weakly.", "charges_and_bond_orders": "Charges, Wiberg's bond orders (both in intrinsic atomic orbitals) and frontier levels are ωB97M-V's in SMD. Atoms are numbered by their lines in that point's own structure, and angles are in degrees.", "free_energies": "A free energy adds to each method's energy the zero-point and thermal terms of a rigid rotor and harmonic oscillator, with Grimme's free-rotor entropy for soft modes, at 1 mol/L. Each state is the lowest arrangement that was found for it, with no symmetry number or entropy of conformers, so values are for one bond. Changes of conformer and of hydrogen bonds, the moves of protons away from an intermediate's centre or within the reactants' and products' complexes, and a metal's uptake of water are all taken to be fast.", "barriers_and_rates": "The barrier is the largest rise in free energy along the path, from the separate reactants, their complex, or any intermediate that is reached before that rise's top. B3LYP-D4, with estimated thermal terms, judges which minima off the path are so reached. But where such a minimum seemed deep enough to raise the barrier, and its way in lay within about 30 kJ/mol of that top, ωB97M-V at 25 °C settles it for all methods. Every method's barrier is along the path that is lowest by ωB97M-V, which needn't be its own lowest. Rates are Eyring's, with no tunnelling or recrossing. The continuum is that of pure water at 25 °C at every temperature, which is a rough stand-in for a hot or concentrated bath, and its own entropy is counted in the energy. Bringing molecules together costs a gas's entropy here, so a barrier from the separate reactants probably grows too fast with temperature, by roughly 15 kJ/mol in 100 K, and these rates give no reliable activation energy."}, "known_errors": "These calculations missed their check against measurements, in every method. On 31 measured rates of molecules in water, ωB97M-V's barriers are 13 kJ/mol (17%) off on average, which is over a hundredfold in rate. It orders 49 of 53 clearly different pairs of molecules' rates rightly, but its differences are about as far off as the measured ones are large. Against 19 etch rates of Si, Ge and their compounds, each taken as one site's barrier, it's 27 kJ/mol (30%) off, and orders only 16 of 21 clear pairs rightly, so it doesn't predict selectivities. Its 22 activation energies are 30 kJ/mol (51%) too low on average. No molecule tested an oxidation, fluoride's attack on Si, or any bond of Si or Ge but Si–O, and nothing tested HfO₂, ZrO₂, a low-k film or any III–V compound but AlN. For Si–N bonds, ωB97M-V's barriers are 38 kJ/mol (40%) too low on average against six etch rates of silicon nitride, and they wrongly make it faster than silica in dilute HF. In our own tests, three new searches in place of the one, with an earlier and less thorough way of following them up, moved 102 barriers by 4 kJ/mol (6%) on average, 13 of them by over 10, and by at most 26. Converging and vibrating the structures again in a triple-zeta basis on every atom moved 21 smaller cases' barriers by 1.2 kJ/mol (1.4%) on average, and by at most 4. The forces leave out the grid's response. Adding it, on a finer grid, moved 34 structures' free energies by 0.3 kJ/mol on average (0.4% of a typical barrier), and by at most 3.", "separate_reactants": {"about": "The zero of every level is the cluster alone at 1 mol/L, and the etchant together with its waters at 1 mol/L, each in the continuum.", "cluster": {"centre": "Si2", "centre's_charge": 1.97, "centre's_neighbours": [{"atoms": "Si2–N8", "group": "NH(Si), which leaves", "length_ang": 1.686, "bond_order": 0.83, "charge": -1.22, "hydrogen_bonds_accepted": 0}, {"atoms": "Si2–F1", "group": "F", "length_ang": 1.616, "bond_order": 0.62, "charge": -0.58, "hydrogen_bonds_accepted": 0, "angle_from_the_leaving_atom": 112}, {"atoms": "Si2–F3", "group": "F", "length_ang": 1.614, "bond_order": 0.63, "charge": -0.58, "hydrogen_bonds_accepted": 0, "angle_from_the_leaving_atom": 110}, {"atoms": "Si2–N4", "group": "NH(Si)", "length_ang": 1.685, "bond_order": 0.83, "charge": -1.22, "hydrogen_bonds_accepted": 0, "angle_from_the_leaving_atom": 111}], "highest_filled_eV": -9.753, "lowest_empty_eV": 0.739, "imaginary_modes_counted_as_real_per_cm": ["31i", "10i"]}, "etchant_with_its_waters": {"molecules": "HF + 3 H₂O", "highest_filled_eV": -11.694}}, "mechanism": "associative: the centre takes a new group, and the bond breaks afterwards", "lowest_path_found": [{"point": "the reactants' complex", "molecules": "Si₃H₇N₃F₂ + HF + 3 H₂O", "free_energy_at_25_C_kJ_per_mol": {"ωB97M-V": 32.0, "PBE0-D3(BJ)": 27.1, "r²SCAN-D4": 28.4, "LC-ωPBE-D3(BJ)": 30.1, "ωB97M-V in C-PCM": 34.8}, "energy_without_thermal_terms_by_ωB97M-V_kJ_per_mol": -24.2, "centre": "Si2", "centre's_charge": 1.96, "centre's_neighbours": [{"atoms": "Si2–N8", "group": "NH(Si), which leaves", "length_ang": 1.687, "bond_order": 0.83, "charge": -1.21, "hydrogen_bonds_accepted": 0}, {"atoms": "Si2–F1", "group": "F", "length_ang": 1.622, "bond_order": 0.61, "charge": -0.57, "hydrogen_bonds_accepted": 1, "angle_from_the_leaving_atom": 112}, {"atoms": "Si2–F3", "group": "F", "length_ang": 1.611, "bond_order": 0.63, "charge": -0.58, "hydrogen_bonds_accepted": 0, "angle_from_the_leaving_atom": 110}, {"atoms": "Si2–N4", "group": "NH(Si)", "length_ang": 1.681, "bond_order": 0.84, "charge": -1.22, "hydrogen_bonds_accepted": 0, "angle_from_the_leaving_atom": 111}]}, {"point": "saddle 1", "what": "Between the two ends of its descents, Si2–F9 forms and H20 moves from F9 to O10.", "unstable_mode_per_cm": "147i", "that_mode_mostly_changes": ["Si2–F9", "F9–H20", "O10–H20"], "free_energy_at_25_C_kJ_per_mol": {"ωB97M-V": 49.2, "PBE0-D3(BJ)": 54.6, "r²SCAN-D4": 45.5, "LC-ωPBE-D3(BJ)": 52.8, "ωB97M-V in C-PCM": 56.7}, "energy_without_thermal_terms_by_ωB97M-V_kJ_per_mol": -10.2, "centre": "Si2", "centre's_charge": 1.94, "centre's_neighbours": [{"atoms": "Si2–N8", "group": "NH(Si), which leaves", "length_ang": 1.717, "bond_order": 0.77, "charge": -1.19, "hydrogen_bonds_accepted": 1}, {"atoms": "Si2–F1", "group": "F", "length_ang": 1.627, "bond_order": 0.61, "charge": -0.59, "hydrogen_bonds_accepted": 0, "angle_from_the_leaving_atom": 105}, {"atoms": "Si2–F3", "group": "F", "length_ang": 1.614, "bond_order": 0.62, "charge": -0.58, "hydrogen_bonds_accepted": 0, "angle_from_the_leaving_atom": 113}, {"atoms": "Si2–N4", "group": "NH(Si)", "length_ang": 1.692, "bond_order": 0.82, "charge": -1.21, "hydrogen_bonds_accepted": 0, "angle_from_the_leaving_atom": 116}, {"atoms": "Si2–F9", "group": "F", "length_ang": 2.512, "bond_order": 0.09, "charge": -0.62, "hydrogen_bonds_accepted": 1, "angle_from_the_leaving_atom": 75}], "other_changing_bonds": [{"atoms": "F9–H20", "length_ang": 1.233, "bond_order": 0.33}, {"atoms": "O10–H20", "length_ang": 1.127, "bond_order": 0.5}]}, {"point": "intermediate 1", "what": "an adduct", "molecules": "Si₃H₈N₃F₃ + 3 H₂O", "free_energy_at_25_C_kJ_per_mol": {"ωB97M-V": 11.8, "PBE0-D3(BJ)": 18.5, "r²SCAN-D4": 13.4, "LC-ωPBE-D3(BJ)": 13.8, "ωB97M-V in C-PCM": 16.2}, "energy_without_thermal_terms_by_ωB97M-V_kJ_per_mol": -61.9, "centre": "Si2", "centre's_charge": 1.92, "centre's_neighbours": [{"atoms": "Si2–N8", "group": "NH(Si), which leaves", "length_ang": 1.742, "bond_order": 0.71, "charge": -1.19, "hydrogen_bonds_accepted": 0}, {"atoms": "Si2–F1", "group": "F", "length_ang": 1.71, "bond_order": 0.49, "charge": -0.61, "hydrogen_bonds_accepted": 1, "angle_from_the_leaving_atom": 94}, {"atoms": "Si2–F3", "group": "F", "length_ang": 1.756, "bond_order": 0.42, "charge": -0.63, "hydrogen_bonds_accepted": 0, "angle_from_the_leaving_atom": 87}, {"atoms": "Si2–N4", "group": "NH(Si)", "length_ang": 1.743, "bond_order": 0.71, "charge": -1.19, "hydrogen_bonds_accepted": 0, "angle_from_the_leaving_atom": 115}, {"atoms": "Si2–F9", "group": "F", "length_ang": 1.637, "bond_order": 0.61, "charge": -0.59, "hydrogen_bonds_accepted": 0, "angle_from_the_leaving_atom": 122}]}, {"point": "saddle 2", "what": "Between the two ends of its descents, H24 moves from O11 to O12 and H25 moves from O12 to N8.", "unstable_mode_per_cm": "521i", "that_mode_mostly_changes": ["O12–H24", "O11–H24"], "free_energy_at_25_C_kJ_per_mol": {"ωB97M-V": 33.3, "PBE0-D3(BJ)": 32.8, "r²SCAN-D4": 23.0, "LC-ωPBE-D3(BJ)": 32.5, "ωB97M-V in C-PCM": 43.6}, "energy_without_thermal_terms_by_ωB97M-V_kJ_per_mol": -29.8, "centre": "Si2", "centre's_charge": 1.91, "centre's_neighbours": [{"atoms": "Si2–N8", "group": "NH(Si), which leaves", "length_ang": 1.765, "bond_order": 0.68, "charge": -1.16, "hydrogen_bonds_accepted": 1}, {"atoms": "Si2–F1", "group": "F", "length_ang": 1.694, "bond_order": 0.52, "charge": -0.65, "hydrogen_bonds_accepted": 0, "angle_from_the_leaving_atom": 94}, {"atoms": "Si2–F3", "group": "F", "length_ang": 1.644, "bond_order": 0.6, "charge": -0.59, "hydrogen_bonds_accepted": 0, "angle_from_the_leaving_atom": 119}, {"atoms": "Si2–N4", "group": "NH(Si)", "length_ang": 1.73, "bond_order": 0.76, "charge": -1.2, "hydrogen_bonds_accepted": 0, "angle_from_the_leaving_atom": 117}, {"atoms": "Si2–F9", "group": "F", "length_ang": 1.786, "bond_order": 0.4, "charge": -0.6, "hydrogen_bonds_accepted": 1, "angle_from_the_leaving_atom": 87}], "other_changing_bonds": [{"atoms": "N8–H25", "length_ang": 1.667, "bond_order": 0.16}, {"atoms": "O11–H24", "length_ang": 1.198, "bond_order": 0.43}, {"atoms": "O12–H24", "length_ang": 1.217, "bond_order": 0.41}, {"atoms": "O12–H25", "length_ang": 1.028, "bond_order": 0.67}]}, {"point": "intermediate 2", "what": "an adduct", "molecules": "Si₃H₈N₃F₃ + 3 H₂O", "free_energy_at_25_C_kJ_per_mol": {"ωB97M-V": -14.0, "PBE0-D3(BJ)": -7.4, "r²SCAN-D4": -14.4, "LC-ωPBE-D3(BJ)": -12.2, "ωB97M-V in C-PCM": -9.8}, "energy_without_thermal_terms_by_ωB97M-V_kJ_per_mol": -82.2, "note": "It's the same molecule as intermediate 4, but for its conformer and any protons away from the centre, with a like group named as the one that leaves. So no saddle need be crossed between them.", "centre": "Si2", "centre's_charge": 1.94, "centre's_neighbours": [{"atoms": "Si2–N8", "group": "NH₂(Si), which leaves", "length_ang": 1.954, "bond_order": 0.45, "charge": -0.96, "hydrogen_bonds_accepted": 0}, {"atoms": "Si2–F1", "group": "F", "length_ang": 1.704, "bond_order": 0.51, "charge": -0.61, "hydrogen_bonds_accepted": 1, "angle_from_the_leaving_atom": 174}, {"atoms": "Si2–F3", "group": "F", "length_ang": 1.638, "bond_order": 0.59, "charge": -0.6, "hydrogen_bonds_accepted": 0, "angle_from_the_leaving_atom": 86}, {"atoms": "Si2–N4", "group": "NH(Si)", "length_ang": 1.713, "bond_order": 0.8, "charge": -1.2, "hydrogen_bonds_accepted": 0, "angle_from_the_leaving_atom": 94}, {"atoms": "Si2–F9", "group": "F", "length_ang": 1.634, "bond_order": 0.59, "charge": -0.6, "hydrogen_bonds_accepted": 0, "angle_from_the_leaving_atom": 88}]}, {"point": "saddle 3", "what": "Between the two ends of its descents, Si2–O10 forms.", "unstable_mode_per_cm": "60i", "that_mode_mostly_changes": ["Si2–O10"], "free_energy_at_25_C_kJ_per_mol": {"ωB97M-V": 7.2, "PBE0-D3(BJ)": 18.0, "r²SCAN-D4": 9.4, "LC-ωPBE-D3(BJ)": 10.7, "ωB97M-V in C-PCM": 17.9}, "energy_without_thermal_terms_by_ωB97M-V_kJ_per_mol": -64.9, "centre": "Si2", "centre's_charge": 1.94, "centre's_neighbours": [{"atoms": "Si2–N8", "group": "NH₂(Si), which leaves", "length_ang": 1.904, "bond_order": 0.5, "charge": -0.94, "hydrogen_bonds_accepted": 0}, {"atoms": "Si2–F1", "group": "F", "length_ang": 1.676, "bond_order": 0.54, "charge": -0.63, "hydrogen_bonds_accepted": 0, "angle_from_the_leaving_atom": 87}, {"atoms": "Si2–F3", "group": "F", "length_ang": 1.643, "bond_order": 0.61, "charge": -0.59, "hydrogen_bonds_accepted": 0, "angle_from_the_leaving_atom": 139}, {"atoms": "Si2–N4", "group": "NH(Si)", "length_ang": 1.721, "bond_order": 0.74, "charge": -1.2, "hydrogen_bonds_accepted": 0, "angle_from_the_leaving_atom": 107}, {"atoms": "Si2–F9", "group": "F", "length_ang": 1.701, "bond_order": 0.49, "charge": -0.61, "hydrogen_bonds_accepted": 1, "angle_from_the_leaving_atom": 85}, {"atoms": "Si2–O10", "group": "OH₂", "length_ang": 3.039, "bond_order": 0.05, "charge": -0.82, "hydrogen_bonds_accepted": 0, "angle_from_the_leaving_atom": 69}]}, {"point": "intermediate 3", "what": "an adduct", "molecules": "Si₃H₁₀N₃OF₃ + 2 H₂O", "free_energy_at_25_C_kJ_per_mol": {"ωB97M-V": -9.3, "PBE0-D3(BJ)": 2.1, "r²SCAN-D4": -10.1, "LC-ωPBE-D3(BJ)": -6.1, "ωB97M-V in C-PCM": -5.7}, "energy_without_thermal_terms_by_ωB97M-V_kJ_per_mol": -87.7, "note": "It's the same molecule as intermediate 5, but for its conformer and any protons away from the centre, with a like group named as the one that leaves. So no saddle need be crossed between them.", "centre": "Si2", "centre's_charge": 1.89, "centre's_neighbours": [{"atoms": "Si2–N8", "group": "NH₂(Si), which leaves", "length_ang": 1.965, "bond_order": 0.44, "charge": -0.94, "hydrogen_bonds_accepted": 0}, {"atoms": "Si2–F1", "group": "F", "length_ang": 1.69, "bond_order": 0.51, "charge": -0.65, "hydrogen_bonds_accepted": 0, "angle_from_the_leaving_atom": 91}, {"atoms": "Si2–F3", "group": "F", "length_ang": 1.694, "bond_order": 0.52, "charge": -0.64, "hydrogen_bonds_accepted": 0, "angle_from_the_leaving_atom": 88}, {"atoms": "Si2–N4", "group": "NH(Si)", "length_ang": 1.784, "bond_order": 0.65, "charge": -1.2, "hydrogen_bonds_accepted": 0, "angle_from_the_leaving_atom": 97}, {"atoms": "Si2–F9", "group": "F", "length_ang": 1.723, "bond_order": 0.47, "charge": -0.61, "hydrogen_bonds_accepted": 1, "angle_from_the_leaving_atom": 88}, {"atoms": "Si2–O10", "group": "OH₂", "length_ang": 1.897, "bond_order": 0.41, "charge": -0.69, "hydrogen_bonds_accepted": 0, "angle_from_the_leaving_atom": 173}]}, {"point": "saddle 4", "what": "Between the two ends of its descents, Si2–N8 breaks.", "unstable_mode_per_cm": "82i", "that_mode_mostly_changes": ["Si2–N8"], "free_energy_at_25_C_kJ_per_mol": {"ωB97M-V": 0.1, "PBE0-D3(BJ)": 13.6, "r²SCAN-D4": -0.6, "LC-ωPBE-D3(BJ)": 8.0, "ωB97M-V in C-PCM": 4.3}, "energy_without_thermal_terms_by_ωB97M-V_kJ_per_mol": -62.5, "centre": "Si2", "centre's_charge": 1.95, "centre's_neighbours": [{"atoms": "Si2–N8", "group": "NH₂(Si), which leaves", "length_ang": 2.78, "bond_order": 0.1, "charge": -1.01, "hydrogen_bonds_accepted": 0}, {"atoms": "Si2–F1", "group": "F", "length_ang": 1.676, "bond_order": 0.53, "charge": -0.63, "hydrogen_bonds_accepted": 0, "angle_from_the_leaving_atom": 84}, {"atoms": "Si2–F3", "group": "F", "length_ang": 1.645, "bond_order": 0.57, "charge": -0.61, "hydrogen_bonds_accepted": 0, "angle_from_the_leaving_atom": 171}, {"atoms": "Si2–N4", "group": "NH(Si)", "length_ang": 1.737, "bond_order": 0.75, "charge": -1.18, "hydrogen_bonds_accepted": 0, "angle_from_the_leaving_atom": 81}, {"atoms": "Si2–F9", "group": "F", "length_ang": 1.681, "bond_order": 0.51, "charge": -0.62, "hydrogen_bonds_accepted": 0, "angle_from_the_leaving_atom": 83}, {"atoms": "Si2–O10", "group": "OH₂", "length_ang": 1.808, "bond_order": 0.49, "charge": -0.7, "hydrogen_bonds_accepted": 0, "angle_from_the_leaving_atom": 75}], "other_imaginary_modes_counted_as_real_per_cm": ["64i", "8i"]}, {"point": "the products' complex", "molecules": "Si₃H₁₀N₃OF₃ + 2 H₂O", "free_energy_at_25_C_kJ_per_mol": {"ωB97M-V": -64.9, "PBE0-D3(BJ)": -55.1, "r²SCAN-D4": -66.3, "LC-ωPBE-D3(BJ)": -59.7, "ωB97M-V in C-PCM": -63.5}, "energy_without_thermal_terms_by_ωB97M-V_kJ_per_mol": -140.0, "centre": "Si2", "centre's_charge": 1.95, "centre's_neighbours": [{"atoms": "Si2–N8", "group": "NH₃(Si), which leaves", "length_ang": 3.802, "bond_order": 0, "charge": -0.8, "hydrogen_bonds_accepted": 0}, {"atoms": "Si2–F1", "group": "F", "length_ang": 1.644, "bond_order": 0.59, "charge": -0.6, "hydrogen_bonds_accepted": 0}, {"atoms": "Si2–F3", "group": "F", "length_ang": 1.757, "bond_order": 0.42, "charge": -0.61, "hydrogen_bonds_accepted": 1}, {"atoms": "Si2–N4", "group": "NH(Si)", "length_ang": 1.722, "bond_order": 0.76, "charge": -1.2, "hydrogen_bonds_accepted": 0}, {"atoms": "Si2–F9", "group": "F", "length_ang": 1.701, "bond_order": 0.51, "charge": -0.65, "hydrogen_bonds_accepted": 0}, {"atoms": "Si2–O10", "group": "OH", "length_ang": 1.68, "bond_order": 0.68, "charge": -0.89, "hydrogen_bonds_accepted": 1}]}], "barrier": {"at_25_C_kJ_per_mol": {"ωB97M-V": 49.2, "PBE0-D3(BJ)": 54.6, "r²SCAN-D4": 45.5, "LC-ωPBE-D3(BJ)": 52.8, "ωB97M-V in C-PCM": 56.7}, "range_over_the_methods_kJ_per_mol": 11.2, "that_range_as_percent_of_ωB97M-V's_barrier": 23, "by_ωB97M-V_it_runs": "from the separate reactants to saddle 1", "its_parts_by_ωB97M-V_kJ_per_mol": {"energy_in_a_vacuum": -1.3, "the_continuum": -8.8, "zero_point_energy": 5.0, "thermal_enthalpy": -0.7, "minus_T_times_entropy": 55.0}, "the_same_rise_by_the_structures'_B3LYP-D4_kJ_per_mol": 57.8}, "rates": [{"celsius": 25, "barrier_by_ωB97M-V_kJ_per_mol": 49.2, "log10_of_the_rate_per_second_with_1_mol_per_L_of_etchant": {"ωB97M-V": 4.2, "PBE0-D3(BJ)": 3.2, "r²SCAN-D4": 4.8, "LC-ωPBE-D3(BJ)": 3.5, "ωB97M-V in C-PCM": 2.9}, "log10_of_the_dilute_rate_constant_from_the_separate_reactants_by_ωB97M-V_L_per_mol_s": 4.2}, {"celsius": 80, "barrier_by_ωB97M-V_kJ_per_mol": 59.6, "log10_of_the_rate_per_second_with_1_mol_per_L_of_etchant": {"ωB97M-V": 4.0, "PBE0-D3(BJ)": 3.2, "r²SCAN-D4": 4.6, "LC-ωPBE-D3(BJ)": 3.5, "ωB97M-V in C-PCM": 2.9}}], "another_path": {"mechanism": "associative: the centre takes a new group, and the bond breaks afterwards", "points": ["the reactants' complex", {"point": "saddle 5", "what": "Between the two ends of its descents, Si2–F9 forms, H21 moves from F9 to O11, H23 moves from O12 to N4 and H25 moves from O11 to O12.", "unstable_mode_per_cm": "170i", "that_mode_mostly_changes": ["Si2–F9", "F9–H21", "O11–H21"], "free_energy_at_25_C_kJ_per_mol": {"ωB97M-V": 56.8, "PBE0-D3(BJ)": 62.1, "r²SCAN-D4": 52.7, "LC-ωPBE-D3(BJ)": 58.9, "ωB97M-V in C-PCM": 68.2}, "energy_without_thermal_terms_by_ωB97M-V_kJ_per_mol": -3.6, "centre": "Si2", "centre's_charge": 1.93, "centre's_neighbours": [{"atoms": "Si2–N8", "group": "NH(Si), which leaves", "length_ang": 1.71, "bond_order": 0.78, "charge": -1.19, "hydrogen_bonds_accepted": 1}, {"atoms": "Si2–F1", "group": "F", "length_ang": 1.611, "bond_order": 0.63, "charge": -0.58, "hydrogen_bonds_accepted": 0, "angle_from_the_leaving_atom": 115}, {"atoms": "Si2–F3", "group": "F", "length_ang": 1.627, "bond_order": 0.61, "charge": -0.59, "hydrogen_bonds_accepted": 0, "angle_from_the_leaving_atom": 104}, {"atoms": "Si2–N4", "group": "NH(Si)", "length_ang": 1.716, "bond_order": 0.78, "charge": -1.19, "hydrogen_bonds_accepted": 1, "angle_from_the_leaving_atom": 117}, {"atoms": "Si2–F9", "group": "F", "length_ang": 2.398, "bond_order": 0.12, "charge": -0.58, "hydrogen_bonds_accepted": 1, "angle_from_the_leaving_atom": 77}], "other_changing_bonds": [{"atoms": "F9–H21", "length_ang": 1.177, "bond_order": 0.37}, {"atoms": "O11–H21", "length_ang": 1.171, "bond_order": 0.45}]}, {"point": "intermediate 4", "what": "an adduct", "molecules": "Si₃H₈N₃F₃ + 3 H₂O", "free_energy_at_25_C_kJ_per_mol": {"ωB97M-V": -15.0, "PBE0-D3(BJ)": -8.3, "r²SCAN-D4": -15.4, "LC-ωPBE-D3(BJ)": -12.7, "ωB97M-V in C-PCM": -10.9}, "energy_without_thermal_terms_by_ωB97M-V_kJ_per_mol": -81.1, "note": "It's the same molecule as intermediate 2, but for its conformer and any protons away from the centre, with a like group named as the one that leaves. So no saddle need be crossed between them.", "centre": "Si2", "centre's_charge": 1.94, "centre's_neighbours": [{"atoms": "Si2–N8", "group": "NH(Si), which leaves", "length_ang": 1.714, "bond_order": 0.8, "charge": -1.2, "hydrogen_bonds_accepted": 0}, {"atoms": "Si2–F1", "group": "F", "length_ang": 1.638, "bond_order": 0.59, "charge": -0.6, "hydrogen_bonds_accepted": 0, "angle_from_the_leaving_atom": 126}, {"atoms": "Si2–F3", "group": "F", "length_ang": 1.634, "bond_order": 0.59, "charge": -0.6, "hydrogen_bonds_accepted": 0, "angle_from_the_leaving_atom": 122}, {"atoms": "Si2–N4", "group": "NH₂(Si)", "length_ang": 1.954, "bond_order": 0.45, "charge": -0.96, "hydrogen_bonds_accepted": 0, "angle_from_the_leaving_atom": 93}, {"atoms": "Si2–F9", "group": "F", "length_ang": 1.704, "bond_order": 0.51, "charge": -0.61, "hydrogen_bonds_accepted": 1, "angle_from_the_leaving_atom": 92}]}, "intermediate 2", "saddle 3", "intermediate 3", "saddle 4", "the products' complex"], "barrier_at_25_C_kJ_per_mol": {"ωB97M-V": 56.8, "PBE0-D3(BJ)": 62.1, "r²SCAN-D4": 52.7, "LC-ωPBE-D3(BJ)": 58.9, "ωB97M-V in C-PCM": 68.2}}, "other_minima": [{"point": "intermediate 5", "what": "an adduct", "molecules": "Si₃H₁₀N₃OF₃ + 2 H₂O", "free_energy_at_25_C_kJ_per_mol": {"ωB97M-V": -9.7, "PBE0-D3(BJ)": 1.6, "r²SCAN-D4": -10.2, "LC-ωPBE-D3(BJ)": -6.9, "ωB97M-V in C-PCM": -4.5}, "energy_without_thermal_terms_by_ωB97M-V_kJ_per_mol": -88.2, "note": "It's the same molecule as intermediate 3, but for its conformer and any protons away from the centre, with a like group named as the one that leaves. So no saddle need be crossed between them.", "centre": "Si2", "centre's_charge": 1.9, "centre's_neighbours": [{"atoms": "Si2–N8", "group": "NH(Si), which leaves", "length_ang": 1.779, "bond_order": 0.65, "charge": -1.2, "hydrogen_bonds_accepted": 0}, {"atoms": "Si2–F1", "group": "F", "length_ang": 1.692, "bond_order": 0.51, "charge": -0.65, "hydrogen_bonds_accepted": 0, "angle_from_the_leaving_atom": 92}, {"atoms": "Si2–F3", "group": "F", "length_ang": 1.701, "bond_order": 0.52, "charge": -0.64, "hydrogen_bonds_accepted": 0, "angle_from_the_leaving_atom": 176}, {"atoms": "Si2–N4", "group": "NH₂(Si)", "length_ang": 1.964, "bond_order": 0.44, "charge": -0.94, "hydrogen_bonds_accepted": 0, "angle_from_the_leaving_atom": 97}, {"atoms": "Si2–F9", "group": "F", "length_ang": 1.723, "bond_order": 0.47, "charge": -0.61, "hydrogen_bonds_accepted": 1, "angle_from_the_leaving_atom": 91}, {"atoms": "Si2–O10", "group": "OH₂", "length_ang": 1.894, "bond_order": 0.41, "charge": -0.69, "hydrogen_bonds_accepted": 0, "angle_from_the_leaving_atom": 91}]}], "net_reaction": {"about": "That bond's reaction with the neutral reagent, between separate molecules in the continuum with no explicit water, each at 1 mol/L but for water, which is pure. Against eight measured equilibria, ωB97M-V's net reactions are 28 kJ/mol (109%) too favourable for the four in which HF replaces a borate's OH, and 6 (47%) off on average for the rest. Against the NBS tables (Wagman et al., J. Phys. Chem. Ref. Data 11, Suppl. 2, 1982), ωB97M-V in SMD hydrates a lone HF 14 kJ/mol (43%) too weakly, and a water 4 kJ/mol (16%) too strongly, which by itself makes the side with HF too high.", "smiles": "F + F[Si]1(F)N[SiH2]N[SiH2]N1 >> N[SiH2]N[SiH2]N[Si](F)(F)F", "free_energy_at_25_C_kJ_per_mol": {"ωB97M-V": -41.8, "PBE0-D3(BJ)": -37.8, "r²SCAN-D4": -48.6, "LC-ωPBE-D3(BJ)": -34.9, "CCSD(T)": -40.2, "ωB97M-V in C-PCM": -42.2}, "energy_without_thermal_terms_by_ωB97M-V_kJ_per_mol": -81.9}, "other_saddles_or_held_points": {"about": "These are the structures' own B3LYP-D4 energies, with no thermal terms, above the reactants' complex. None is on the paths above.", "list": [{"between": ["the products' complex", "an adduct"], "is_a_saddle": true, "energy_kJ_per_mol": -46.0, "changing_bonds_ang": ["Si–N 2.95"]}, {"between": ["intermediate 5", "an adduct"], "is_a_saddle": true, "energy_kJ_per_mol": -11.2, "changing_bonds_ang": ["N–H 1.60", "O–H 1.50", "O–H 1.05", "O–H 1.25", "O–H 1.18", "O–H 1.04"]}, {"between": ["intermediate 3", "an adduct"], "is_a_saddle": true, "energy_kJ_per_mol": -8.5, "changing_bonds_ang": ["N–H 1.58", "O–H 1.46", "O–H 1.06", "O–H 1.25", "O–H 1.17", "O–H 1.05"]}, {"between": ["intermediate 4", "intermediate 1"], "is_a_saddle": true, "energy_kJ_per_mol": 29.5, "changing_bonds_ang": ["N–H 1.35", "O–H 1.18"]}, {"between": ["the reactants' complex", "intermediate 2"], "is_a_saddle": true, "energy_kJ_per_mol": 32.9, "changing_bonds_ang": ["Si–F 2.34", "F–H 1.34", "O–H 1.49", "O–H 1.07", "O–H 1.04"]}]}, "starts_in_the_search": 9300, "series": ["SiF₂ in a ring of NH and SiH₂, in which what changes is the ring's size", "SiF₂–NH in the ring SiF₂NH(SiH₂NH)₂ with each etchant"], "structures_ang": {"the separate cluster": ["F -2.039 1.115 1.892", "Si -0.765 0.181 1.550", "F -0.505 -0.470 3.004", "N 0.544 1.108 1.037", "Si 1.443 1.020 -0.452", "N 0.535 0.011 -1.515", "Si -0.592 -1.253 -1.204", "N -1.136 -1.027 0.433", "H 0.889 1.803 1.705", "H 1.594 2.366 -1.055", "H 2.806 0.498 -0.174", "H 0.693 0.199 -2.508", "H -0.015 -2.618 -1.315", "H -1.705 -1.165 -2.182", "H -1.747 -1.770 0.783"], "the reactants' complex": ["F 1.737 1.644 0.977", "Si 0.265 1.311 1.574", "F 0.017 2.649 2.436", "N -0.842 1.128 0.323", "Si -1.819 -0.244 -0.088", "N -1.129 -1.593 0.770", "Si -0.469 -1.598 2.378", "N 0.279 -0.042 2.580", "F -0.944 2.988 -1.954", "O 2.180 0.330 -1.665", "O 1.268 -2.122 -0.873", "O 0.324 1.388 -3.247", "H -0.904 1.904 -0.349", "H -3.241 -0.025 0.283", "H -1.756 -0.496 -1.546", "H -1.564 -2.488 0.520", "H -1.501 -1.805 3.424", "H 0.525 -2.691 2.495", "H 0.765 0.079 3.474", "H -0.415 2.315 -2.511", "H 2.222 0.869 -0.859", "H 1.874 -0.560 -1.355", "H 1.901 -2.588 -0.306", "H 0.476 -1.983 -0.306", "H -0.259 0.662 -3.524", "H 1.014 0.968 -2.651"], "saddle 1": ["F 3.013 -2.097 0.105", "Si 1.957 -0.901 -0.211", "F 1.687 -1.229 -1.769", "N 2.778 0.546 0.100", "Si 2.073 1.953 0.853", "N 0.743 1.458 1.847", "Si -0.268 0.072 1.620", "N 0.605 -1.223 0.796", "F 0.262 0.841 -0.844", "O -1.521 -0.100 -2.069", "O -1.397 -2.436 -0.888", "O -3.668 1.150 -1.167", "H 3.796 0.523 0.029", "H 3.106 2.542 1.745", "H 1.714 2.997 -0.134", "H 0.810 1.767 2.818", "H -1.559 0.350 0.958", "H -0.583 -0.458 2.973", "H 0.791 -2.010 1.425", "H -0.669 0.372 -1.502", "H -2.365 0.350 -1.758", "H -1.555 -1.046 -1.718", "H -0.676 -2.126 -0.285", "H -1.004 -3.153 -1.410", "H -3.568 1.182 -0.201", "H -4.502 0.675 -1.313"], "intermediate 1": ["F 0.873 2.540 -0.672", "Si 1.683 1.076 -1.023", "F 2.571 -0.386 -1.422", "N 1.854 0.625 0.652", "Si 1.841 -1.041 1.022", "N 0.551 -1.889 -0.013", "Si 0.133 -1.327 -1.735", "N 0.312 0.367 -1.833", "F 2.828 1.930 -1.822", "O -2.829 0.558 0.159", "O -1.264 2.622 1.033", "O -1.839 -1.638 1.397", "H -2.246 -0.822 1.002", "H 1.366 -1.244 2.406", "H 3.075 -1.803 0.778", "H 0.776 -2.895 -0.048", "H -1.290 -1.694 -1.885", "H 0.978 -2.152 -2.611", "H -0.551 0.910 -1.848", "H 1.444 1.245 1.349", "H -2.308 1.342 0.469", "H -3.751 0.766 0.370", "H -0.500 2.667 0.421", "H -1.679 3.497 0.984", "H -1.677 -1.417 2.326", "H -0.349 -1.838 0.544"], "saddle 2": ["F 1.561 2.143 1.418", "Si 1.185 0.860 0.378", "F 1.858 -0.190 1.449", "N 2.032 1.506 -0.985", "Si 1.320 1.309 -2.554", "N -0.414 1.374 -2.421", "Si -1.417 0.932 -1.082", "N -0.556 1.150 0.437", "F 0.812 -0.572 -0.623", "O 0.486 -3.050 0.293", "O -0.574 -2.510 2.591", "O -1.653 -0.360 2.380", "H 2.465 2.416 -0.827", "H 1.772 0.053 -3.203", "H 1.763 2.435 -3.418", "H -0.911 1.705 -3.249", "H -1.912 -0.464 -1.156", "H -2.602 1.827 -1.066", "H -0.762 2.058 0.860", "H 0.614 -2.158 -0.107", "H 0.150 -2.443 3.236", "H -0.128 -3.513 -0.298", "H -0.152 -2.758 1.696", "H -1.104 -1.442 2.480", "H -1.244 0.187 1.612", "H -2.590 -0.495 2.161"], "intermediate 2": ["F 2.029 1.679 1.214", "Si 0.742 1.460 0.120", "F -0.315 1.834 1.314", "N 1.263 -0.123 -0.275", "Si 0.762 -1.496 -1.206", "N -0.221 -0.901 -2.496", "Si -0.625 0.743 -2.727", "N -0.821 1.371 -1.050", "F 1.232 2.758 -0.742", "O 1.545 -0.117 3.316", "O -0.755 -1.436 2.478", "O -2.415 -0.442 0.503", "H -0.713 -1.588 -3.069", "H -0.006 -2.493 -0.419", "H 1.998 -2.168 -1.681", "H 0.050 -0.935 2.752", "H -1.900 0.870 -3.461", "H 0.420 1.585 -3.344", "H -1.228 2.314 -1.058", "H 2.147 -0.330 0.195", "H -1.516 0.771 -0.550", "H 1.806 0.591 2.696", "H -0.413 -2.271 2.124", "H -2.663 -1.226 -0.009", "H -1.811 -0.782 1.208", "H 1.410 0.330 4.165"], "saddle 3": ["F -2.023 1.751 -1.154", "Si -1.409 0.841 0.113", "F -1.872 2.017 1.163", "N -2.486 -0.497 0.004", "Si -2.048 -2.147 0.258", "N -0.559 -2.339 -0.625", "Si -0.055 -1.215 -1.805", "N 0.064 0.447 -1.028", "F -0.447 0.177 1.349", "O 0.674 3.052 0.220", "O 2.152 -0.744 1.597", "O 3.045 1.671 0.586", "H -3.348 -0.337 -0.517", "H -1.800 -2.530 1.667", "H -3.156 -2.978 -0.272", "H 0.107 -3.058 -0.339", "H 1.292 -1.546 -2.303", "H -1.024 -0.993 -2.893", "H 0.944 0.515 -0.503", "H 2.273 -1.490 0.990", "H 1.194 -0.556 1.575", "H 1.534 2.612 0.421", "H 0.130 1.164 -1.761", "H 3.679 2.056 1.210", "H 0.332 3.336 1.079", "H 2.806 0.792 0.968"], "intermediate 3": ["F -0.193 2.558 0.008", "Si -0.107 0.884 -0.206", "F 0.314 1.125 -1.829", "N -0.681 0.584 1.456", "Si -0.323 -0.749 2.464", "N 1.417 -0.786 2.510", "Si 2.280 0.571 1.938", "N 1.811 0.911 0.220", "F 0.049 -0.812 -0.465", "O -1.891 0.851 -0.848", "O -0.426 -2.096 -2.815", "O -2.291 -0.156 -3.200", "H -1.115 1.383 1.914", "H -0.811 -2.077 2.014", "H -0.922 -0.486 3.801", "H 1.935 -1.621 2.784", "H 3.731 0.288 1.960", "H 1.984 1.840 2.635", "H 2.172 1.830 -0.064", "H -0.137 -1.672 -1.979", "H 0.343 -2.044 -3.404", "H -2.499 0.429 -0.219", "H 2.267 0.242 -0.410", "H -1.660 -0.921 -3.190", "H -2.075 0.466 -1.775", "H -3.174 -0.544 -3.300"], "saddle 4": ["F -2.443 -0.341 -0.597", "Si -0.939 -1.024 -0.882", "F -1.408 -1.956 -2.153", "N -1.016 -2.018 0.540", "Si 0.298 -2.623 1.464", "N 1.226 -1.335 2.173", "Si 1.414 0.303 1.689", "N -0.072 0.846 0.985", "F 0.711 -1.304 -1.049", "O -0.615 0.473 -1.842", "O 1.830 1.331 -2.124", "O -2.145 2.569 -1.577", "H -0.040 1.730 0.477", "H -0.248 -3.445 2.578", "H 1.163 -3.509 0.643", "H 1.781 -1.601 2.988", "H 1.867 1.048 2.897", "H 2.439 0.544 0.634", "H -0.901 0.835 1.579", "H -1.901 -1.966 1.044", "H 2.312 1.172 -1.294", "H -1.221 1.273 -1.720", "H 1.862 2.293 -2.251", "H 0.340 0.794 -1.944", "H -2.668 2.528 -0.760", "H -1.624 3.384 -1.497"], "the products' complex": ["F -1.609 2.649 -1.106", "Si -0.818 1.296 -1.602", "F -0.948 0.687 0.041", "N -1.693 -0.085 -2.142", "Si -2.035 -1.496 -1.213", "N -0.627 -2.290 -0.550", "Si 0.303 -1.924 0.822", "N 1.661 -0.741 0.437", "F -0.667 1.941 -3.169", "O 0.844 1.305 -1.354", "O 2.172 0.724 2.793", "O -0.230 1.962 2.342", "H -1.843 -0.158 -3.147", "H -2.942 -1.210 -0.080", "H -2.665 -2.472 -2.134", "H -0.236 -3.019 -1.153", "H 1.046 -3.106 1.300", "H -0.474 -1.271 1.884", "H 2.484 -1.209 0.036", "H 2.898 1.362 2.721", "H 1.380 0.006 -0.242", "H -0.179 2.912 2.156", "H 1.980 -0.237 1.304", "H 1.344 1.258 2.685", "H 1.370 1.564 -2.125", "H -0.515 1.554 1.496"], "saddle 5": ["F -1.695 0.690 1.289", "Si -0.138 1.023 1.040", "F 0.098 2.005 2.317", "N 0.920 -0.297 1.327", "Si 1.884 -1.012 0.036", "N 2.140 0.138 -1.229", "Si 1.114 1.449 -1.701", "N 0.188 2.013 -0.315", "F -0.634 -0.419 -0.810", "O -2.428 2.693 -1.464", "O -1.875 -2.303 -0.162", "O -0.803 -2.457 2.189", "H 1.466 -0.159 2.183", "H 3.205 -1.341 0.628", "H 1.266 -2.275 -0.418", "H 3.102 0.200 -1.566", "H 0.216 1.124 -2.828", "H 1.980 2.578 -2.123", "H 0.431 2.970 -0.045", "H -0.276 -3.255 2.351", "H -1.283 -1.355 -0.513", "H -2.808 1.862 -1.787", "H -0.147 -1.742 1.994", "H -2.821 -2.086 -0.096", "H -1.540 -2.474 0.784", "H -1.561 2.429 -1.081"], "intermediate 4": ["F 2.155 0.625 -0.063", "Si 1.049 0.266 -1.216", "F 1.277 1.105 -2.599", "N 0.040 1.797 -0.538", "Si -1.625 2.098 -1.156", "N -2.518 0.758 -0.587", "Si -1.900 -0.849 -0.450", "N -0.268 -0.815 -1.031", "F 2.068 -0.979 -1.777", "O 2.397 -2.662 0.456", "O -0.135 1.110 2.243", "O 0.793 -1.481 2.399", "H 0.636 2.621 -0.688", "H -1.487 2.207 -2.623", "H -2.149 3.355 -0.586", "H -3.428 0.950 -0.165", "H -2.012 -1.302 0.959", "H -2.637 -1.830 -1.287", "H -0.009 -2.025 2.390", "H -0.005 -1.744 -1.367", "H 2.423 -2.146 -0.374", "H 3.319 -2.708 0.749", "H -0.007 1.677 0.499", "H 0.423 1.641 2.830", "H 1.361 -1.864 1.688", "H 0.239 0.196 2.293"], "intermediate 5": ["F -1.332 1.436 -1.997", "Si -0.376 1.132 -0.635", "F -0.154 2.808 -0.447", "N -1.952 1.293 0.526", "Si -2.835 -0.236 0.938", "N -1.715 -1.438 1.399", "Si -0.452 -1.877 0.284", "N -0.478 -0.627 -0.879", "F 0.560 0.904 0.793", "O 1.185 1.210 -1.705", "O 2.958 -0.647 -1.398", "O 3.040 -0.131 1.267", "H -2.596 1.955 0.075", "H -3.741 0.063 2.068", "H -3.606 -0.533 -0.285", "H -1.752 -1.809 2.348", "H -0.727 -3.159 -0.421", "H 0.801 -2.061 1.058", "H -0.715 -0.912 -1.827", "H 1.654 2.060 -1.681", "H 3.135 -0.549 -0.427", "H 1.878 0.467 -1.611", "H -1.646 1.766 1.384", "H 3.794 -0.434 -1.840", "H 2.939 -0.923 1.817", "H 2.134 0.239 1.193"]}, "run_times": ["search by a learned potential (OrbMol-v2) plus a model of solvation (26 atoms): 565 s on 32 vCPUs (Intel Xeon).", "convergence of saddles, with the descents to their ends, by B3LYP-D4 in C-PCM water, in PySCF, 10 runs (26 atoms): 351 to 782 s each on 8 vCPUs (AMD EPYC, Intel Xeon).", "relaxation of the lowest candidates by B3LYP-D4 in C-PCM water, in PySCF, 10 runs (15 to 26 atoms): 96 to 483 s each on 8 vCPUs (AMD EPYC).", "vibrations by B3LYP-D4 in C-PCM water, in PySCF, 14 runs (15 to 26 atoms): 188 to 1,179 s each on 16 vCPUs (AMD EPYC, Intel Xeon).", "def2-TZVPD single points in PySCF, in four functionals in SMD water, and in ωB97M-V also in C-PCM and a vacuum, 21 runs (2 to 26 atoms): 11 to 1,283 s each on 4 vCPUs (AMD EPYC).", "search by a learned potential (OrbMol-v2) plus a model of solvation, 3 runs (11 to 17 atoms): 123 to 238 s each on 16 vCPUs (AMD EPYC).", "relaxation of the lowest candidates by B3LYP-D4 in C-PCM water, in PySCF, 2 runs (2 to 11 atoms): 12 to 117 s each on 4 vCPUs (AMD EPYC).", "vibrations by B3LYP-D4 in C-PCM water, in PySCF, 2 runs (2 to 11 atoms): 7 to 113 s each on 4 vCPUs (AMD EPYC).", "search by a learned potential (OrbMol-v2) plus a model of solvation (2 atoms): 11 s on 4 vCPUs (AMD EPYC)."]}